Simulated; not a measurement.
{"formula": "CaMg2WO6", "space_group": "R3", "property": "band gap", "method": {"name": "HSE06, without phonons or spin–orbit coupling, but for the values that name the coupling", "program": "dft"}, "notes": ["HSE06's band edges were sought on its k-mesh, at points where the ground state's bands lie at or near their edges, and where its own levels pointed to a narrower gap. So a place that symmetry doesn't fix is usually taken from those bands, and is only rough.", "The change that spin–orbit coupling makes to the gap is from HSE06 made self-consistent with it.", "Coordinates of k are in the reciprocal axes of the conventional cell."], "values": {"band_gap_eV": 4.93, "gap_type": "indirect, but nearly direct", "valence_top_at": "near k = (0.42, −0.37, 0.17)", "conduction_bottom_at": "near k = (0.42, −0.05, 0.43)", "least_direct_gap_eV": 4.95, "least_direct_gap_at": "zone-boundary point k = (0.5, 0, 0.5)", "band_gap_with_spin_orbit_eV": 4.77, "gap_type_with_spin_orbit": "indirect", "least_direct_gap_with_spin_orbit_eV": 4.81}, "structure": {"cell": {"a": 5.282, "c": 14.267}, "sites": [["Ca", "3a", 0, 0, 0], ["Mg", "3a", 0, 0, 0.217], ["Mg", "3a", 0, 0, 0.7192], ["W", "3a", 0, 0, 0.5173], ["O", "9b", 0.0258, 0.3445, 0.121], ["O", "9b", 0.0767, 0.7054, 0.2761]], "relaxed_in": "r²SCAN", "starting_structure": "a calculated one from the Alexandria database"}, "ground_state": {"method": "r²SCAN", "program": "dft", "energy_above_hull_meV_per_atom": 83, "band_gap_eV": 3.81, "band_gap_with_spin_orbit_eV": 3.66, "magnetic_order": "none"}, "notes_on_the_results": {"notes": ["At their nearest, the two edges' k-points lie 0.29 Å⁻¹ apart."], "on_the_method": {"known_error": "In our tests on 35 oxides of early transition metals to which it gave over 4 eV, HSE06's gap was always wider than the measured one, mostly an edge of absorption, by 1.0 eV on average."}}, "run_times": {"this_property": ["HSE06 single point with band energies, 2 runs (10 atoms): 12 s (4×4×4 k-mesh, bands at 3 k-points) and 17 s (50 k-points, bands at 4 k-points) on 16 vCPUs (AMD EPYC).", "HSE06+SOC single point with band energies (10 atoms, 50 k-points, bands at 4 k-points): 89 s on 16 vCPUs (AMD EPYC).", "Together these used 31 vCPU-minutes."]}}